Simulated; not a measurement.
{"formula": "Mg5Pd3", "space_group": "I4/mcm", "property": "optical response and colour of a metal", "method": {"name": "r²SCAN", "program": "dft", "known_error": "In our tests on 21 metals, its reflectance near 633 nm missed the measured one by 4 percentage points in the median, but by 19 to 28 in copper, TiN and AuAl₂, and in an earlier test by 38 in VN."}, "notes": ["The spectrum is that of independent particles, without local fields or spin–orbit coupling. The free electrons' damping isn't calculated, but taken as 0.1 eV. The transitions between bands are smeared by 0.1 eV, and their lifetimes, which would smooth peaks and dips, are left out.", "A reflectance is a flat surface's at normal incidence, and the colour is that of its mirror reflection in daylight. They and ε are means over polarisations. The film is free-standing and has that mean ε, and the sunlight is AM1.5G. The sphere is far smaller than the wavelength, and a value for a range is a mean over photon energy. The dip is the lowest clear local minimum from 390 to 750 nm, and its place is only rough.", "The lowest plasmon is taken as the first energy at which ε₁ rises through zero with an ε₂ under 2, or under 5 if that zero is sharp. The strongest peak of energy loss can lie far higher. Over 8 eV ε₁ often grazes zero, so the plasmon can be many eV wide, and another zero could have counted. Its energy hasn't been tested against measurement."], "values": {"unscreened_plasma_energy_of_free_electrons_eV": 5.76, "least_unscreened_plasma_energy_over_polarisations_eV": 5.6, "polarisation_of_plasmon_and_onset": "none, as they are those of the mean ε", "lowest_plasmon_eV": 9.46, "interband_onset_eV": null, "reflectance_percent": {"450 nm": 54, "550 nm": 69, "633 nm": 75, "650 nm": 78}, "permittivity_at_633_nm": {"ε1": -12, "ε2": 7.0}, "dip_in_reflectance": {"wavelength_nm": 430, "reflectance_percent": 52}, "interband_ε2": {"0.5 eV": 130, "0.75 eV": 51, "1 eV": 30, "1.25 eV": 13, "1.5 eV": 9.1, "2 eV": 6.7, "3 eV": 8.5, "5 eV": 3.1}, "plasmonic_quality_−ε1/ε2_at_633_nm": 1.8, "colour_CIELAB": {"L*": 87, "a*": 0, "b*": 12, "C*": 12}, "sunlight_absorbed_by_an_opaque_piece_percent": 22, "daylight_through_a_10_nm_film_percent": 43, "width_of_hyperbolic_range_eV": 0.0, "absorption_of_a_small_sphere_in_water_um2_per_um3": {"400 to 700 nm": 27, "700 to 1350 nm": 2.1}, "mean_interband_ε2_from_800_to_2500_nm": 37}, "structure": {"cell": {"a": 10.264, "c": 5.349}, "sites": [["Mg", "4b", 0, 0.5, 0.25], ["Mg", "16k", 0.0771, 0.2172, 0], ["Pd", "4a", 0, 0, 0.25], ["Pd", "8h", 0.1647, 0.6647, 0]], "relaxed_in": "r²SCAN", "starting_structure": "a calculated one from the Alexandria database"}, "ground_state": {"method": "r²SCAN", "program": "dft", "energy_above_hull_meV_per_atom": 43, "magnetic_order": "none"}, "notes_on_the_results": {"notes": ["The free electrons' plasma energy is 5.76 eV (5.8 across c and 5.6 along c). With the transitions between bands, the lowest plasmon lies at 9.46 eV, where the mean ε₁ rises through zero and ε₂, with the free electrons' part, is 1.2.", "Up to 8 eV, the mean ε₂ of the transitions between bands has a local peak of 8.5 at 3.0 eV. It is already over 1 at 0.3 eV, the lowest energy that is looked at, so no onset is given. A clear window, in which it stays under 1 just above the plasmon, is looked for only where the plasmon lies under 5 eV.", "At 633 nm, by axis, ε is −16 + 7.1i across c and −5.9 + 6.8i along c. Depending on the polarisation, it reflects 82% across c and 60% along c, a contrast of 22 points.", "The absorption of a small sphere of it in water has no strong, clear peak between 0.5 and 5 eV, but rises to 148 μm² per μm³ by 5 eV. The sphere's plasmon needs ε₁ near −3.5 and a small ε₂."]}, "run_times": {"this_property": ["r²SCAN single point with independent-particle optics (16 atoms, 256 k-points, 128-point k-mesh for the optics, 219 bands, k·p interpolation between the k-points): 4.4 min on 4 vCPUs (Intel Xeon)."]}}